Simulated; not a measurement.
{"formula": "PbErCuSe3", "space_group": "Pnma", "property": "orbital make-up of the electronic states", "method": {"name": "r²SCAN, with Löwdin's projections of the states", "program": "our DFT code", "known_error": "In our tests on 61 crystals, our DFT code and VASP agreed within 0.05 eV on a centre and 1 point on a share nine times in ten, but another choice of orbitals often changes a share by 10 to 60% of itself, and typically moves a centre by 0.1 eV, or by 0.3 for an early metal's d and 0.7 for a metal's p."}, "notes": ["Our DFT code projects the states on free atoms' orbitals, made orthogonal by Löwdin's method, and our own script averages over energy, so counts and shares are approximate.", "A shell's centre is the mean energy of the middle 80% of its filled states, over all its element's atoms, and its marks are the means around their 10% and 90% points. Its count includes its share of the bonds, so a formally empty shell has one too.", "Energies are from the valence-band top, and states are counted down to −12 eV, or −17 for Pb 6s, Pb 6p, Er 5d and Se 4p. A shell may have gaps between its marks, so its centre is a mean and needn't be a level. Weight in a distant band can pull a mark far out, and the centre too.", "The shares of the highest filled and the lowest empty state are means over any states that are degenerate with them. Those within 0.3 eV can differ, since a flatter band nearby can outweigh that state.", "The rest of the states lies in shells that aren't named, such as most elements' outer s, or in no orbital, as between the atoms. Most metals' empty p shells aren't projected on, so their neighbours' counts and shares take in part of that weight.", "The d shell of Er is wide enough to take in part of the neighbours' states, so its weight in the filled states can be too high.", "These states are calculated without spin–orbit coupling, which would split Pb 6p and Se 4p.", "The remaining notes are on the crystal's structure and ground state.", "Er is calculated as trivalent, with its 4f electrons held in the core, so their moment and levels are left out. Its PAW file is pslibrary's, regenerated with an added f projector that was set by agreement with VASP.", "r²SCAN puts Cu's and Ag's filled d levels too high, so such a compound's gap is typically 0.6 to 1.1 eV too narrow, and can close.", "With spin–orbit coupling a gap in r²SCAN is usually too narrow, so it needn't be nearer the real one than the gap without.", "The ground state's values with spin–orbit coupling are our DFT code's without it, plus the changes that VASP finds in r²SCAN, since our DFT code can't add it with our PAW files that hold 4f electrons in the core."], "caution": "The crystal's structure or ground state is in some doubt; see the notes after the results.", "values": {"filled_shells": {"Pb 6s": {"electrons_per_atom": 2.0, "centre_eV": -7.83, "lower_mark_eV": -9.2, "upper_mark_eV": -2.6}, "Pb 6p": {"electrons_per_atom": 1.5, "centre_eV": null, "lower_mark_eV": null, "upper_mark_eV": -1.4}, "Er 5d": {"electrons_per_atom": 1.9, "centre_eV": null, "lower_mark_eV": null, "upper_mark_eV": -1.0}, "Cu 3d": {"electrons_per_atom": 9.7, "centre_eV": -1.93, "lower_mark_eV": -3.3, "upper_mark_eV": -0.7}, "Se 4p": {"electrons_per_atom": 4.7, "centre_eV": -2.82, "lower_mark_eV": -4.7, "upper_mark_eV": -0.8}}, "shares_within_0.3_eV_of_the_valence_band_top_percent": {"Se 4p": 56, "Cu 3d": 35, "Er 5d": 2, "Pb 6p": 2, "Pb 6s": 2, "the rest": 2}, "shares_within_0.3_eV_of_the_conduction_band_bottom_percent": {"Pb 6p": 48, "Er 5d": 28, "Se 4p": 10, "Cu 3d": 2, "the rest": 12}, "shares_of_the_highest_filled_state_percent": {"Se 4p": 62, "Cu 3d": 36, "the rest": 1}, "shares_of_the_lowest_empty_state_percent": {"Pb 6p": 46, "Er 5d": 33, "Se 4p": 6, "Cu 3d": 1, "the rest": 13}}, "structure": {"cell": {"a": 10.526, "b": 4.032, "c": 13.541}, "sites": [["Pb", "4c", 0.2242, 0.25, 0.0042], ["Er", "4c", 0.4803, 0.25, 0.2436], ["Cu", "4c", 0.2633, 0.25, 0.721], ["Se", "4c", 0.0854, 0.25, 0.6078], ["Se", "4c", 0.2338, 0.25, 0.3288], ["Se", "4c", 0.4537, 0.25, 0.6159]], "relaxed_in": "r²SCAN", "starting_structure": "a calculated one from the Materials Project"}, "ground_state": {"method": "r²SCAN", "program": "our DFT code", "energy_above_hull_meV_per_atom": 0, "magnetic_order_without_4f_moments": "none"}, "notes_on_the_results": {"notes": ["Part of Pb 6p lies far down, among the s bands, which pull its lower mark down to −12.5 eV, and can pull its centre too, which comes out at −4.42 eV, so neither is given as a value.", "Part of Er 5d lies far down, among the s bands, which pull its lower mark down to −12.1 eV, and can pull its centre too, which comes out at −3.74 eV, so neither is given as a value.", "The remaining notes are on the crystal's structure and ground state.", "The ground state's band edges weren't searched for again with spin–orbit coupling, so its gap with that may be too wide."]}, "run_times": {"this_property": ["Our DFT code, r²SCAN single point with density of states (24 atoms, 54 k-points, 336-point k-mesh for the density of states): 98 s on 16 vCPUs (AMD EPYC)."]}}